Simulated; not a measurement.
{"series": "W(CH3)2* → W(CH2)(CH3)* + H*, on the clean faces of conductors", "what_changes": "the face", "about": "These values are gathered from the members' own records, and the series may have further members that aren't given here. A pair of members is compared in the methods that have both. The methods disagree on it if two put it in opposite orders, each by more than any stated margin, and it's otherwise too close to tell if one is within that margin. Signs are counted likewise. A percentage is null where the mean size is within the margin. Agreement between methods doesn't show that they're right.", "quantities": [{"quantity": "the reaction's energy, in eV", "methods_and_checks": ["Plane-wave PAW DFT. rev-vdW-DF2 made the structures and vibrations, from starts that learned potentials proposed, and r²SCAN+rVV10, optB88-vdW and RPBE are single points on those structures. optB88-vdW is close kin to rev-vdW-DF2, so their agreement shows little, and RPBE has no dispersion, so it binds large fragments too weakly. A star marks what is adsorbed. Each fragment is alone in its cell on a clean face, where a film that grows is crowded and rough. Energies are electronic, with no zero-point energy unless they say so. Against 9 binding energies of H, O and small molecules on Ru, Rh and Ir, derived from measurements, the mean absolute error was 0.33 eV (29% of the mean size) in rev-vdW-DF2, 0.49 (43%) in r²SCAN+rVV10, 0.33 (29%) in optB88-vdW and 0.29 (25%) in RPBE. In rev-vdW-DF2, all of them were too strong. RPBE's error is mostly that of NH₃ and two alkanes, which it binds too weakly or not at all. In rev-vdW-DF2, 7 differences between them of over 0.2 eV (0.61 on average) were 25% off, and 100% had the right sign. So rev-vdW-DF2 missed our pass mark (0.2 eV and 25%, with differences under 50% off and 85% right in sign). Trends between faces are barely tested. No measured case had a halogen, a precursor or a large ligand, or was on Mo or a compound. In all 26 whole reactions that were checked against tabulated enthalpies (of metal halides, carbonyls and RuO₄), all four methods put the way from the gaseous precursor to the film too far uphill, by a mean 1.6 to 1.9 eV a molecule (47% to 57% of the mean size). Their spread doesn't show this error, and how it's shared among the steps is unknown."], "members": [{"member": "W(110)", "rev-vdW-DF2": -0.2, "r²SCAN+rVV10": -0.32, "optB88-vdW": -0.07, "RPBE": -0.02}, {"member": "tetragonal WSi₂(112)", "rev-vdW-DF2": -0.29, "r²SCAN+rVV10": -0.32, "optB88-vdW": -0.35, "RPBE": -0.33}], "agreement": {"margin": 0.05, "all methods but RPBE": {"on_each_member's_sign": {"agree": 2, "disagree": 0}, "on_each_pair's_order": {"agree": 0, "disagree": 0, "too_close_to_tell": 1}}, "all methods": {"on_each_member's_sign": {"agree": 1, "disagree": 0, "too_close_to_tell": 1}, "on_each_pair's_order": {"agree": 0, "disagree": 0, "too_close_to_tell": 1}}, "r²SCAN+rVV10 against rev-vdW-DF2": {"on_each_member's_sign": {"agree": 2, "disagree": 0}, "on_each_pair's_order": {"agree": 0, "disagree": 0, "too_close_to_tell": 1}, "mean_difference": -0.075, "mean_absolute_difference_as_percent_of_the_mean_size": 30.6, "mean_absolute_difference_in_changes_between_members_as_percent_of_their_mean_size": 100.0}, "optB88-vdW against rev-vdW-DF2": {"on_each_member's_sign": {"agree": 2, "disagree": 0}, "on_each_pair's_order": {"agree": 1, "disagree": 0}, "mean_difference": 0.035, "mean_absolute_difference_as_percent_of_the_mean_size": 38.8, "mean_absolute_difference_in_changes_between_members_as_percent_of_their_mean_size": 211.1}, "RPBE against rev-vdW-DF2": {"on_each_member's_sign": {"agree": 1, "disagree": 0, "too_close_to_tell": 1}, "on_each_pair's_order": {"agree": 1, "disagree": 0}, "mean_difference": 0.07, "mean_absolute_difference_as_percent_of_the_mean_size": 44.9, "mean_absolute_difference_in_changes_between_members_as_percent_of_their_mean_size": 244.4}}}, {"quantity": "the barrier, as the rise from the reactants to the highest of them, the top and the products, in eV", "methods_and_checks": ["Plane-wave PAW DFT. rev-vdW-DF2 made the structures and vibrations, from starts that learned potentials proposed, and r²SCAN+rVV10, optB88-vdW and RPBE are single points on those structures. optB88-vdW is close kin to rev-vdW-DF2, so their agreement shows little, and RPBE has no dispersion, so it binds large fragments too weakly. A star marks what is adsorbed. Each fragment is alone in its cell on a clean face, where a film that grows is crowded and rough. Energies are electronic, with no zero-point energy unless they say so. Against 15 barriers of small molecules on Ru, Rh, Ir and NiAl, derived from measurements (three are those of functionals that match molecular beams, one of them RPBE), the mean absolute error was 0.41 eV (46% of the mean size) in rev-vdW-DF2, 0.50 (55%) in r²SCAN+rVV10, 0.35 (39%) in optB88-vdW and 0.16 (18%) in RPBE. On average rev-vdW-DF2 put the 7 from the gas 0.56 eV (77%) too low, the 5 splittings on the surface 0.29 eV (31%) too low and the 3 recombinations 0.28 eV (22%) too high. In rev-vdW-DF2, 29 differences between them of over 0.2 eV (0.87 on average) were 58% off, and 86% had the right sign. So rev-vdW-DF2 missed our pass mark (0.2 eV and 25%, with differences under 50% off and 85% right in sign). RPBE met it. Trends between faces are barely tested. No measured case had a halogen, a precursor or a large ligand, or was on Mo or a silicide. In all 26 whole reactions that were checked against tabulated enthalpies (of metal halides, carbonyls and RuO₄), all four methods put the way from the gaseous precursor to the film too far uphill, by a mean 1.6 to 1.9 eV a molecule (47% to 57% of the mean size). Their spread doesn't show this error, and how it's shared among the steps is unknown."], "members": [{"member": "W(110)", "rev-vdW-DF2": 0.4, "r²SCAN+rVV10": 0.43, "optB88-vdW": 0.43, "RPBE": 0.44}, {"member": "tetragonal WSi₂(112)", "rev-vdW-DF2": 0.65, "r²SCAN+rVV10": 0.73, "optB88-vdW": 0.65, "RPBE": 0.66}], "agreement": {"margin": 0.05, "all methods but RPBE": {"on_each_member's_sign": {"agree": 2, "disagree": 0}, "on_each_pair's_order": {"agree": 1, "disagree": 0}}, "all methods": {"on_each_member's_sign": {"agree": 2, "disagree": 0}, "on_each_pair's_order": {"agree": 1, "disagree": 0}}, "r²SCAN+rVV10 against rev-vdW-DF2": {"on_each_member's_sign": {"agree": 2, "disagree": 0}, "on_each_pair's_order": {"agree": 1, "disagree": 0}, "mean_difference": 0.055, "mean_absolute_difference_as_percent_of_the_mean_size": 10.5, "mean_absolute_difference_in_changes_between_members_as_percent_of_their_mean_size": 20.0}, "optB88-vdW against rev-vdW-DF2": {"on_each_member's_sign": {"agree": 2, "disagree": 0}, "on_each_pair's_order": {"agree": 1, "disagree": 0}, "mean_difference": 0.015, "mean_absolute_difference_as_percent_of_the_mean_size": 2.9, "mean_absolute_difference_in_changes_between_members_as_percent_of_their_mean_size": 12.0}, "RPBE against rev-vdW-DF2": {"on_each_member's_sign": {"agree": 2, "disagree": 0}, "on_each_pair's_order": {"agree": 1, "disagree": 0}, "mean_difference": 0.025, "mean_absolute_difference_as_percent_of_the_mean_size": 4.8, "mean_absolute_difference_in_changes_between_members_as_percent_of_their_mean_size": 12.0}}}]}